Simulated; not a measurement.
{"formula": "TiW7", "space_group": "R-3m", "property": "relaxed structure and formation energy", "method": {"name": "r²SCAN", "program": "dft", "known_error": "On alloys and other crystals with few anions or none in our tests, it missed measured formation enthalpies by 0.05 eV per atom and volumes by 1.5% on average. Its competing phases and elements may have used one too. Put on one zero, their energies agreed within 0.13 meV per atom in nine of ten, but about one magnetic run in fifty ended in another state."}, "notes": ["A learned potential took the relaxation's first steps, and DFT finished it. No distortion of lower symmetry was looked for, except any that an order of spins or orbitals brings, so the crystal may be unstable against one.", "The values with spin–orbit coupling rest on a further run, with no atom moved. All the others leave it out.", "The hull is built from a list of measured and predicted phases of these elements, in the same method. Most of those were relaxed by a learned potential and then loosely by DFT, which in a few left the potential's cell as it was.", "In our tests the cohesive energies of 22 transition metals missed by 0.4 eV per atom on average, and a compound carries its elements' errors in proportion.", "The states at the Fermi level are averaged over about 0.1 eV.", "A label such as W1 counts that element's sites, in the structure's order.", "The formation energy is relative to ω-Ti (lower in r²SCAN than its usual form) and bcc W."], "caution": "Some of these results are doubtful; see the notes after them.", "values": {"formation_energy_eV_per_atom": -0.062, "energy_above_hull_meV_per_atom": 3, "cohesive_energy_eV_per_atom": 7.62, "band_gap_eV": 0.0, "states_at_fermi_level_per_eV_per_atom": 0.34, "unenhanced_sommerfeld_coefficient_mJ_per_K2_per_mol_of_atoms": 0.79, "density_g_per_cm3": 17.49, "volume_Å3_per_atom": 15.84, "magnetic_order": "none", "formation_energy_with_spin_orbit_eV_per_atom": -0.053, "band_gap_with_spin_orbit_eV": 0.0, "states_at_fermi_level_with_spin_orbit_per_eV_per_atom": 0.35, "dimensions_of_bonding": 3, "is_polar": false, "nearest_neighbours_Å": {"W–W": 2.71, "Ti–W": 2.74}, "neighbours": {"Ti": "13 W (7 at 2.74 to 2.75 and 6 at 3.15 to 3.18 Å) and 1 Ti at 2.76 Å", "W1": "13 W (7 at 2.71 to 2.74 and 6 at 3.16 to 3.17 Å) and 1 Ti at 2.75 Å", "W2": "11 W (7 at 2.74 to 2.75 and 4 at 3.16 to 3.17 Å) and 3 Ti (1 at 2.75, 1 at 3.15 and 1 at 3.18 Å)", "W3": "13 W (7 at 2.73 to 2.75 and 6 at 3.16 to 3.17 Å) and 1 Ti at 2.74 Å"}, "lowest_mixture_of_other_formulas": [{"formula": "TiW8", "space_group": "I4/mmm", "share_of_atoms": 0.75, "formation_energy_eV_per_atom": -0.06, "structure_is_from": "OQMD"}, {"formula": "TiW5", "space_group": "Cmmm", "share_of_atoms": 0.25, "formation_energy_eV_per_atom": -0.078, "structure_is_by_analogy": true}], "energy_above_that_mixture_meV_per_atom": 3}, "structure": {"cell": {"a": 8.949, "c": 10.964}, "sites": [["Ti", "6c", 0, 0, 0.1259], ["W", "6c", 0, 0, 0.3763], ["W", "18h", 0.1662, 0.8338, 0.7084], ["W", "18h", 0.1668, 0.8332, 0.2087]], "relaxed_in": "r²SCAN", "before_relaxation": {"source": "a calculated one from the Alexandria database", "space_group": "R-3m", "cell": {"a": 8.997, "c": 11.019}, "sites": [["Ti", "6c", 0, 0, 0.1259], ["W", "6c", 0, 0, 0.3762], ["W", "18h", 0.1663, 0.8337, 0.7085], ["W", "18h", 0.1667, 0.8333, 0.2086]]}}, "notes_on_the_results": {"notes": ["Another structure of this formula, one from OQMD in space group P4/mmm, lies 3 meV per atom below the crystal, which counts as a tie, and has nearly the same volume.", "No lower state came from starting with parallel or opposed spins."]}, "run_times": {"relaxation_and_ground_state": ["The learned potential PET-MAD, first guess at the structure, which DFT may not use (16 atoms): 15 s on 4 vCPUs (AMD EPYC).", "r²SCAN single point, 6 runs (16 atoms): from 11 s (128 k-points, light settings) to 27 s (128 k-points, spin-polarised, light settings) on 4 vCPUs (AMD EPYC), summing to 1.9 min.", "r²SCAN single point, 4 runs: from 15 s (16 atoms, 500 k-points) to 27 s (32 atoms, 64 k-points, spin-polarised, light settings) on 16 vCPUs (AMD EPYC), summing to 82 s.", "r²SCAN relaxation, 2 runs (16 atoms): 10 s (175 k-points, 5 steps) and 16 s (500 k-points, 4 steps) on 16 vCPUs (AMD EPYC).", "r²SCAN single point with band energies (16 atoms, 196 k-points, bands at 98 k-points): 16 s on 16 vCPUs (AMD EPYC).", "r²SCAN single point with density of states (16 atoms, 108 k-points, 864-point k-mesh for the density of states): 9 s on 16 vCPUs (AMD EPYC).", "r²SCAN+SOC single point with density of states (16 atoms, 108 k-points, 864-point k-mesh for the density of states): 42 s on 16 vCPUs (AMD EPYC).", "Together these used 55 vCPU-minutes."]}}